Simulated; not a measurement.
{"formula": "NiMnVS4", "space_group": "Imma", "property": "orbital make-up of the electronic states", "method": {"name": "r²SCAN, with Löwdin's projections of the states", "program": "our DFT code", "known_error": "In our tests on 61 crystals, our DFT code and VASP agreed within 0.05 eV on a centre and 1 point on a share nine times in ten, but another choice of orbitals often changes a share by 10 to 60% of itself, and typically moves a centre by 0.1 eV, or by 0.3 for an early metal's d and 0.7 for a metal's p."}, "notes": ["Our DFT code projects the states on free atoms' orbitals, made orthogonal by Löwdin's method, and our own script averages over energy, so counts and shares are approximate.", "A shell's centre is the mean energy of the middle 80% of its filled states, over all its element's atoms, and its marks are the means around their 10% and 90% points. Its count includes its share of the bonds, so a formally empty shell has one too.", "Energies are from the Fermi level, and states are counted down to −12 eV, or −17 for V 3d and S 3p. A shell may have gaps between its marks, so its centre is a mean and needn't be a level. Weight in a distant band can pull a mark far out, and the centre too.", "Densities of states are of both spins, and are converged to about 5%, except beside narrow peaks and in dips. Those at the Fermi level are averaged over about 0.1 eV, so beside a steep edge they take in its tail.", "The rest of the states lies in shells that aren't named, such as most elements' outer s, or in no orbital, as between the atoms. Most metals' empty p shells aren't projected on, so their neighbours' counts and shares take in part of that weight.", "The remaining notes are on the crystal's structure and ground state.", "Without a U, r²SCAN can turn an insulating sulfide or selenide with moments into a metal, as r²SCAN did GaV₄S₈ in our tests, though most such metals had no gap in HSE06 either.", "r²SCAN can give a metal moments that are too large, or that the real one lacks, and can choose the wrong order."], "values": {"filled_shells": {"Ni 3d": {"electrons_per_atom": 8.6, "centre_eV": -2.17, "lower_mark_eV": -4.5, "upper_mark_eV": -0.7}, "Mn 3d": {"electrons_per_atom": 5.3, "centre_eV": -3.5, "lower_mark_eV": -5.2, "upper_mark_eV": -1.4}, "V 3d": {"electrons_per_atom": 3.7, "centre_eV": -2.18, "lower_mark_eV": -6.1, "upper_mark_eV": -0.4}, "S 3p": {"electrons_per_atom": 4.7, "centre_eV": -3.87, "lower_mark_eV": -5.8, "upper_mark_eV": -1.4}}, "states_at_the_fermi_level_per_eV_per_atom": 0.27, "mean_states_per_eV_per_atom_in_ranges_from_the_fermi_level": {"−1.5 to 0 eV": 0.76, "−0.3 to 0 eV": 0.39, "0 to 0.3 eV": 0.28, "0 to 1.5 eV": 0.5}, "shares_at_the_fermi_level_percent": {"V 3d": 31, "S 3p": 28, "Ni 3d": 28, "Mn 3d": 6, "the rest": 6}, "states_at_the_fermi_level_per_eV_per_atom_of_its_element": {"Ni 3d": 0.52, "Mn 3d": 0.12, "V 3d": 0.59, "S 3p": 0.13}}, "structure": {"cell": {"a": 6.773, "b": 7.013, "c": 9.896}, "sites": [["Ni", "4e", 0, 0.25, 0.6274], ["Mn", "4a", 0, 0, 0], ["V", "4c", 0.25, 0.25, 0.25], ["S", "8h", 0, 0.0081, 0.2447], ["S", "8i", 0.2444, 0.25, 0.0068]], "relaxed_in": "r²SCAN", "starting_structure": "a calculated one from the Alexandria database"}, "ground_state": {"method": "r²SCAN", "program": "our DFT code", "energy_above_hull_meV_per_atom": 0, "magnetic_order": "ferrimagnetic"}, "notes_on_the_results": {"notes": ["Within 1.5 eV of the Fermi level the density of states, per eV and atom and averaged over about 0.1 eV, is highest (1.20) at −1.30 eV. Within 1.5 eV of the Fermi level it is lowest (0.26) at +0.05 eV."]}, "run_times": {"this_property": ["Our DFT code, r²SCAN single point with density of states (14 atoms, 7×7×7 k-mesh, 14×14×14 k-mesh for the density of states, spin-polarised): 1.7 min on 16 vCPUs (AMD EPYC)."]}}